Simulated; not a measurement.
{"material": "amorphous Zr₅₆Hf₃₇La₇ oxynitride with 35% N", "nominal_atomic_percent": {"Hf": 13.85, "La": 2.62, "N": 21.9, "O": 40.68, "Zr": 20.96}, "how_its_cells_were_made": "The learned potential PET-MAD-S 1.6 cooled 6 melts of about 98 atoms (starting temperature 4500 K) at 98 to 99 K/ps, with its pressure corrected to DFT's, to 45% of their starting temperature, and then to 300 K in a few ps. VASP, in r²SCAN+rVV10 without spin, then relaxed each glass's atoms and volume at 0 K. Springs kept the hot anions from pairing. So fast a quench leaves more disorder than a real glass has, and the composition may really crystallise or unmix.", "cell": "Number 2 of 6. One cell's values scatter about the glass's.", "atoms_in_the_cell": {"Hf": 13, "La": 3, "N": 21, "O": 39, "Zr": 20}, "structure": {"method": "A learned potential's quench, last relaxed in r²SCAN+rVV10 by our DFT code.", "cubic_cell_side_angstrom": 10.897, "positions_angstrom": {"Hf": [[1.7, 9.38, 10.4], [2.17, 10.72, 2.39], [1.79, 1.16, 8.62], [9.67, 1.1, 9.37], [8.01, 3.57, 3.81], [10.63, 3.95, 8.66], [10.41, 5.34, 2.71], [2.2, 6.65, 3.32], [6.79, 7.17, 6.54], [3.8, 4.23, 8.66], [8.08, 0.22, 1.64], [2.69, 3.51, 2.56], [6.08, 6.75, 9.97]], "La": [[5.32, 1.47, 3.75], [10.07, 8.79, 8.26], [7.37, 7.25, 2.92]], "N": [[5.28, 0.22, 8.81], [7.41, 5.2, 10.21], [0.27, 7.65, 10.22], [3.29, 4.62, 6.59], [1.25, 4.62, 3.85], [10.21, 4.52, 10.74], [8.74, 3.0, 8.93], [9.26, 1.45, 0.47], [9.19, 6.68, 1.47], [0.27, 7.41, 6.51], [3.89, 5.28, 2.79], [0.29, 10.58, 9.44], [3.45, 2.34, 9.34], [0.03, 7.41, 3.64], [3.42, 10.57, 0.7], [2.7, 1.53, 6.78], [6.46, 10.69, 0.48], [5.69, 6.96, 4.89], [4.35, 2.64, 1.64], [8.94, 5.39, 4.1], [3.2, 8.41, 2.77]], "O": [[5.79, 7.0, 1.12], [3.46, 3.01, 4.41], [8.88, 9.37, 2.25], [5.59, 3.4, 7.89], [9.17, 10.46, 5.01], [10.84, 1.92, 7.63], [0.61, 2.37, 9.87], [1.5, 1.74, 2.14], [7.1, 4.41, 1.99], [8.49, 10.65, 8.53], [3.03, 7.45, 8.22], [3.48, 0.0, 3.95], [0.79, 9.83, 1.23], [0.4, 4.57, 6.66], [6.28, 2.8, 10.8], [5.76, 9.23, 2.98], [7.75, 5.33, 6.52], [5.81, 6.1, 8.07], [0.42, 10.25, 6.54], [3.51, 9.45, 6.15], [7.84, 7.91, 9.59], [7.55, 1.66, 2.87], [8.81, 2.69, 5.4], [6.11, 3.8, 4.48], [2.95, 7.78, 0.11], [9.61, 3.47, 2.25], [8.63, 7.78, 5.87], [2.74, 10.25, 8.83], [1.06, 6.48, 1.62], [1.77, 4.16, 0.86], [9.53, 5.67, 8.28], [3.01, 6.91, 5.15], [5.16, 8.6, 9.92], [0.75, 1.65, 4.94], [1.0, 10.0, 3.97], [6.13, 8.83, 7.44], [1.79, 5.02, 8.89], [4.36, 5.29, 10.33], [5.66, 0.85, 5.84]], "Zr": [[4.38, 8.68, 4.39], [4.61, 8.87, 1.18], [4.75, 1.3, 10.8], [7.37, 4.35, 8.25], [4.56, 5.05, 4.83], [10.51, 8.23, 1.78], [0.2, 2.75, 0.89], [9.72, 5.89, 5.99], [1.81, 6.16, 10.69], [1.79, 3.36, 5.59], [5.25, 4.45, 1.19], [6.79, 9.94, 9.45], [9.94, 1.15, 5.84], [8.15, 3.46, 0.35], [4.18, 9.1, 8.05], [2.1, 10.88, 5.56], [10.47, 8.89, 5.04], [9.29, 6.33, 10.37], [4.8, 1.57, 7.39], [1.99, 6.36, 6.94]]}}, "density": {"method": "The volume that VASP's r²SCAN+rVV10 gave after the learned potential's quench.", "known_error": "It was 4% from the measured density (root mean square) in 45 oxide glasses and dense films.", "g_per_cm3": 7.03}, "thermal_conductivity": {"method": "Calculated by the harmonic theory of Allen and Feldman, in r²SCAN+rVV10 without spin, by our plane-wave PAW DFT code. That relaxed the cell's atoms again at its volume, to 0.003 eV/Å, and found its force constants by perturbation theory, at 500 eV and Γ. They were interpolated to 4×4×4 wavevectors, with the long-ranged forces of the Born charges. A mode's diffusivity sums its couplings to the others by the heat flux, and we gave that sum's delta function a Gaussian's standard deviation of 1.1 meV, which is four spacings of the lower half of the modes. The modes have Bose–Einstein statistics, and the structure is frozen at every temperature. Anharmonicity, the long free paths of sound waves, any electrons' heat and a film's interfaces are left out.", "known_error": "It usually reads low, and it failed its check on films. For about 55 bulk oxide glasses at room temperature, it gave a median 0.8 of the measured value, and 0.65 to 1.1 for eight in ten. About a quarter of those were measured as diffusivities, which we multiplied by our own heat capacities. For 19 oxide and nitride films the median was 0.8 too, but that range was 0.5 to 1.6, and it predicted the changes between one laboratory's films no better than assuming none. In–Zn and In–Ga–Zn oxides read 0.45 to 0.75, and no oxide of Hf or Zr could be checked. Other temperatures are nearly unchecked, and the cold values can be much lower still, as Si₃N₄'s was at 100 K.", "at_300_k_w_per_m_k": 0.804, "along_x_y_and_z_at_300_k_w_per_m_k": [0.8, 0.84, 0.771], "by_temperature_w_per_m_k": {"100 K": 0.395, "150 K": 0.551, "200 K": 0.665, "250 K": 0.746, "300 K": 0.804, "400 K": 0.875, "500 K": 0.914, "600 K": 0.937}}, "dielectric_response": {"method": "Perturbation theory in r²SCAN+rVV10 by our DFT code, on a shifted 2×2×2 mesh, with the ions' part from the harmonic modes at Γ. One soft mode can dominate that part in a cell.", "known_error": "These weren't themselves checked against measurements. In 356 oxide cells both constants were a median 2% above those of a method in VASP, whose static constant erred by about 25% against measured oxides. That one was 1.6 to 1.8 times too high for five of nine films with much La or Zr, and only 0.4 to 0.6 of the four highest measured constants, those of Nb₂O₅, SrTa₂O₆, LaLuO₃ and a bismuth borate.", "electronic_dielectric_constant": 5.62, "static_dielectric_constant": 25.9, "mean_born_charges_e": {"Hf": 4.88, "La": 4.38, "N": -3.36, "O": -2.72, "Zr": 4.99}}, "run_times": ["r²SCAN+rVV10 relaxation, perturbation theory with a field and Allen–Feldman sums in our DFT code (96 atoms): 816 s on 16 vCPUs (AMD EPYC)."]}